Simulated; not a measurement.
{"formula": "Ba3P6O6N8", "space_group": "P-3", "property": "point defect", "of": {"defect": "interstitial Ba"}, "method": {"name": "r²SCAN supercell at one k-point, searched from several starting structures in PBEsol, corrected for its size, and set against HSE06's band edges", "program": "VASP 6.6.1, with our DFT code for the band edges and the permittivity, and pydefect 0.10.1 for the correction"}, "notes": ["Charges from +2 to −4 were calculated, in a supercell of 69 atoms whose images lie 9.8 Å apart. There, at one mean-value k-point, away from Γ, VASP relaxed 16 defect structures with PBEsol, and then, with r²SCAN, the best at each charge that the defect held. A relaxation stops, often at its first step in the second functional, once it is predicted to gain under 4 meV more in the first or 8 meV in the second, and that gain is counted. One that runs out of steps may have up to 50 meV left. The size correction (after Kumagai and Oba) uses a static permittivity of 9.9 to 11.0 by axis.", "Only its likeliest places were calculated, so a lower one may have been missed. Only the nearest neighbours are listed, so longer bonds may be left out.", "The remaining notes are on the crystal's structure and ground state.", "The gap in r²SCAN is typically 20 to 30% too narrow, by our tests."], "caution": "Some of these results are doubtful; see the notes after them.", "values": {"stable_charges": null, "transition_levels": null, "formation_energy_with_fermi_level_at_valence_band_top_eV": null, "formation_energy_with_fermi_level_in_mid_gap_eV": null}, "structure": {"cell": {"a": 7.419, "c": 6.333}, "sites": [["Ba", "1a", 0, 0, 0], ["Ba", "2d", "1/3", "2/3", 0.1146], ["P", "6g", 0.1763, 0.4002, 0.6027], ["O", "6g", 0.0772, 0.3679, 0.8211], ["N", "2d", "1/3", "2/3", 0.5724], ["N", "6g", 0.0229, 0.3283, 0.4019]], "relaxed_in": "r²SCAN", "starting_structure": "a measured one from the Crystallography Open Database"}, "ground_state": {"method": "r²SCAN", "program": "our DFT code", "energy_above_hull_meV_per_atom": 0, "magnetic_order": "none"}, "notes_on_the_results": {"notes": ["The band edges are HSE06's, by our DFT code, 6.0 eV apart. Aligned by the mean electrostatic potential, HSE06's valence-band top lies 0.64 eV below r²SCAN's, and its conduction-band bottom 0.28 eV above r²SCAN's, whose gap is 5.11 eV with the supercell's settings. Unless it is said below, a deep level stays put while those edges move, so its depth changes by that edge's shift.", "The defect's levels aren't settled, since at a charge of −1, −3 and −4 the whole cell rearranged. Started from the same rearrangement, the perfect supercell gains nothing that matters in PBEsol, so the rearrangement is the defect's own, and reaches too far for this cell.", "The study goes on without counting those runs of the defect, so none of the numbers below is settled. That leaves no calculated state at a charge of −3, though one there may be stable. It may lie far lower, so any formation energy below may be far too high, and any charge beyond those that were calculated is a guess. As the Fermi level rises through the gap, the defect's charge goes from +2 to 0, then −2, then −4. (+2/0) lies 3.68 eV above the valence-band top and 2.34 eV below the conduction-band bottom. It takes more than one electron at once (negative U), and there the charge +1 lies 0.48 eV higher. (0/−2) lies 4.59 eV above the valence-band top and 1.44 eV below the conduction-band bottom. It takes more than one electron at once (negative U), and there the charge −1 lies 0.14 eV higher. (−2/−4) isn't settled: at a charge of −3, a state that holds its hole may be missing. Whatever that state's energy, the charges −2 and −4 cross 4.98 eV above the valence-band top and 1.05 eV below the conduction-band bottom. The charge of −2 may not be stable at all, since the state at a charge of −3 may lie lower.", "At a charge of +2, it has 6 N at 2.60 to 2.86 Å, 3 O at 2.68 Å, 3 P at 2.80 Å and 1 Ba at 3.04 Å, and one Ba atom has moved 1.1 Å away from it. At a charge of 0, it has 5 N at 2.60 to 3.11 Å, 3 O at 2.64 to 2.69 Å, 4 P at 2.82 to 2.88 Å and 1 Ba at 3.01 Å, and one Ba atom has moved 1.2 Å away from it. At a charge of −2, it has 5 N at 2.59 to 3.10 Å, 3 O at 2.69 Å, 5 P at 2.81 to 2.91 Å and 1 Ba at 3.03 Å, and one Ba atom has moved 1.1 Å away from it. At a charge of −4, it has 6 N at 2.60 to 3.10 Å, 3 O at 2.69 Å, 6 P at 2.81 to 2.92 Å and 1 Ba at 3.03 Å, and one Ba atom has moved 1.0 Å away from it.", "Formation energy, not settled: 7.42 eV with the Fermi level in mid-gap (1.40 eV at the valence-band top and 3.79 eV at the conduction-band bottom), with a chemical potential, counted from the element at 0 K, of −3.38 eV for Ba, in equilibrium with solid Ba₃P₁₄ from the Materials Project, solid BaP₁₀ from the Materials Project and solid Ba₃(PO₄)₂ from the Materials Project. By these energies the crystal can't form from N₂ and O₂ at 1000 K and 1 bar (−1.03 eV for N and −1.10 eV for O), so the growth that needs the least of those gases is taken, whether or not it is the best.", "At a charge of 0 the defect can capture a hole from the valence-band top, which frees 3.20 eV. Its luminescence isn't settled, since its levels aren't, so these numbers are only for information. The atoms then rearrange, by 31.4 amu^½ Å in mass-weighted distance, and give 1.97 eV to phonons, so the emission peaks at 1.24 eV. Of that relaxation, 0.42 eV is the correction for the cell's size, mostly for the ions' polarisation beyond it. The motion and its forces are only those within the cell. An atom moves by 1.5 Å or more, so that distance is too long if a like site lies nearer. By the forces that set off that motion, the phonons' mean energy is 56 meV, and so the Huang–Rhys factor is 35. That makes the band 0.78 eV wide at half its height in the cold, and 0.88 eV at 300 K. The two states' parabolas cross 0.19 eV up, which is the classical barrier to capture without light. Any error in HSE06's gap passes into these energies. This capture is at the level (+1/0), 3.20 eV above the valence-band top and 2.82 eV below the conduction-band bottom. That isn't among the levels above, since the state at a charge of +1 misses being stable by 0.48 eV where it comes nearest. In that state, with one unpaired electron and 62% of the atoms' spin on two Ba, it has 6 N at 2.59 to 2.86 Å, 3 O at 2.75 Å, 6 P at 2.77 to 3.14 Å and 1 Ba at 3.14 Å, and one Ba atom has moved 1.0 Å away from it.", "At a charge of −1, −3 and −4 at least one starting structure didn't settle, or rearranged the whole cell, and is left out. At a charge of −2 or −4 the defect has more electrons than its kind usually holds. The extra electrons may be trapped on the host's atoms beside it, and no run shows whether they would be lower if trapped far away.", "These further numbers aren't settled. States at a charge of −1, −3 and −4 aren't counted, since the whole cell rearranged. If they are counted, then by r²SCAN's own states, at +2, +1, 0, −1, −2, −3 and −4, (0/−3) lies 1.67 eV below the conduction-band bottom, (−3/−4) lies 0.45 eV below the conduction-band bottom and the uncounted state at a charge of −1 misses being stable by 0.11 eV."], "on_the_method": {"known_error": "This sort of defect wasn't checked systematically, but donors' levels deeper than 0.1 eV were 0.4 eV from measured ones on average, and anion vacancies' 0.6 eV; formation energies were 0.5 eV off for Schottky and Frenkel pairs, nearly all in halides, and a like calculation of neutral oxygen vacancies was 0.8 eV off."}}, "run_times": {"this_property": ["Our DFT code, r²SCAN single point (23 atoms, 36 k-points): 11 s on 4 vCPUs (AMD EPYC).", "Our DFT code, HSE06 single point with band energies (23 atoms, 18 k-points, bands at 2 k-points): 61 s on 16 vCPUs (AMD EPYC).", "Our DFT code, r²SCAN single point with band energies (23 atoms, 80 k-points, bands at 4 k-points): 15 s on 4 vCPUs (AMD EPYC).", "Our DFT code, r²SCAN DFPT Γ-point phonons, permittivity and Born charges with their ground state (23 atoms, 36 k-points, further k-points of its own for the field's response): 33 s on 16 vCPUs (AMD EPYC).", "pydefect, finite-size charge corrections, 23 runs: 2 to 3 s each on 4 vCPUs (AMD EPYC), summing to 59 s.", "Its runs, timed or not, include those on the perfect crystal, and any on an element, but not those behind its hull of competing phases."]}}